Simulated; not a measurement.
{"formula": "ThNi5", "space_group": "P6/mmm", "property": "magnetic moments under pressure", "method": {"name": "r²SCAN, from cells of slightly less and more volume with the shape and atoms relaxed, at 0 K", "program": "dft", "known_error": "In our tests of r²SCAN on three strongly magnetic metals, the net moment's fall with pressure was within 12% of the measured one in two of them, but three times too small in YFe₂, and in 29 crystals whose d ln m/d ln V was 1 or more, another meta-GGA found no magnetic order in half, and typically differed by a factor of two in the rest."}, "notes": ["The values leave out spin–orbit coupling."], "caution": "The crystal's structure or ground state is in some doubt; see the notes after the results.", "structure": {"cell": {"a": 4.905, "c": 3.951}, "sites": [["Th", "1a", 0, 0, 0], ["Ni", "2c", "1/3", "2/3", 0], ["Ni", "3g", 0.5, 0, 0.5]], "relaxed_in": "r²SCAN", "starting_structure": "a measured one from the Crystallography Open Database"}, "values": {"log_moment_slope_with_log_volume": 1.62, "hydrostatic_bulk_modulus_GPa": 173}, "ground_state": {"method": "r²SCAN", "program": "dft", "energy_above_hull_meV_per_atom": 0, "magnetic_order": "ferromagnetic"}, "notes_on_the_results": {"notes": ["With 2% less and more volume (steps of 0.02 in ln V), and the shape and atoms relaxed, in the same magnetic order, the pressure changes by +3.61 and −3.30 GPa, which is a bulk modulus of 173 GPa. Each 1% of volume changes a by 0.34% and c by 0.31%.", "The integral of the spin density's size, which is 0.36 μB per atom, changes by −3.15% when squeezed and by +3.34% when stretched, so d ln m/d ln V is 1.62. The net moment changes by −0.028 and +0.030 μB per formula unit.", "The remaining notes are on the crystal's structure and ground state.", "DFT often gives a metal weak moments that the real one lacks, so this one's may not be real."]}, "run_times": {"this_property": ["r²SCAN relaxation in a fixed cell, 5 runs (6 atoms, 1,300 k-points, spin-polarised, 1 step): 10 to 12 s each on 16 vCPUs (AMD EPYC), summing to 56 s."]}}